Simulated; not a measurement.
{"formula": "YInWO6", "space_group": "P4_2nm", "property": "Bader charges", "method": {"name": "r²SCAN, with Bader's analysis of the density", "program": "our DFT code", "known_error": "In our tests on over 100 crystals, our DFT code's and VASP's mean charges of an element differed by 0.01 e in the median, and by about 0.3 e at most, in perchlorates, where our DFT code's match a calculation with all the electrons."}, "notes": ["A Bader charge is not an oxidation state: in a salt it's usually smaller, and in an alloy it also counts how the atoms share the space.", "Our own script averages the atoms' charges, and gives any maximum of the density on a bond between two like atoms of a non-metal or metalloid to those atoms.", "The values leave out spin–orbit coupling.", "The remaining notes are on the crystal's structure and ground state.", "The gap in r²SCAN is typically 20 to 30% too narrow, by our tests."], "structure": {"cell": {"a": 4.895, "c": 9.72}, "sites": [["Y", "2a", 0, 0, 0], ["In", "2a", 0, 0, 0.3306], ["W", "2a", 0, 0, 0.6669], ["O", "4c", 0.1806, 0.1806, 0.514], ["O", "4c", 0.1905, 0.1905, 0.8077], ["O", "4c", 0.2213, 0.2213, 0.1706]], "relaxed_in": "r²SCAN", "starting_structure": "a calculated one from the Alexandria database"}, "values": {"mean_charges_e": {"Y": 2.29, "In": 2.03, "W": 3.19, "O": -1.25}, "mean_basin_volumes_Å3": {"Y": 12.4, "In": 11.8, "W": 8.6, "O": 13.9}}, "ground_state": {"method": "r²SCAN", "program": "our DFT code", "energy_above_hull_meV_per_atom": 68, "magnetic_order": "none"}, "run_times": {"this_property": ["Our DFT code, r²SCAN single point with Bader charges (18 atoms, 192 k-points): 36 s on 4 vCPUs (AMD EPYC)."]}}